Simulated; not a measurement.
{"formula": "TlAg2AsCl6", "space_group": "R3", "property": "Bader charges", "method": {"name": "r²SCAN+rVV10, with Bader's analysis of the density", "program": "our DFT code", "known_error": "In our tests on over 100 crystals, our DFT code's and VASP's mean charges of an element differed by 0.01 e in the median, and by about 0.3 e at most, in perchlorates, where our DFT code's match a calculation with all the electrons."}, "notes": ["A Bader charge is not an oxidation state: in a salt it's usually smaller, and in an alloy it also counts how the atoms share the space.", "Our own script averages the atoms' charges, and gives any maximum of the density on a bond between two like atoms of a non-metal or metalloid to those atoms.", "The values leave out spin–orbit coupling.", "The remaining notes are on the crystal's structure and ground state.", "r²SCAN+rVV10 puts Cu's and Ag's filled d levels too high, so such a compound's gap is typically 1 to 2 eV too narrow, and can close."], "structure": {"cell": {"a": 6.896, "c": 18.81}, "sites": [["Tl", "3a", 0, 0, 0], ["Ag", "3a", 0, 0, 0.1803], ["Ag", "3a", 0, 0, 0.7216], ["As", "3a", 0, 0, 0.528], ["Cl", "9b", 0.0059, 0.3159, 0.449], ["Cl", "9b", 0.0956, 0.7401, 0.2717]], "relaxed_in": "r²SCAN+rVV10", "starting_structure": "a calculated one from the Alexandria database"}, "values": {"mean_charges_e": {"Tl": 0.77, "Ag": 0.62, "As": 1.36, "Cl": -0.56}, "mean_basin_volumes_Å3": {"Tl": 31.2, "Ag": 19.7, "As": 14.5, "Cl": 28.6}}, "ground_state": {"method": "r²SCAN+rVV10", "program": "our DFT code", "energy_above_hull_meV_per_atom": 69, "magnetic_order": "none"}, "notes_on_the_results": {"notes": ["The remaining notes are on the crystal's structure and ground state.", "The crystal's relaxation began in space group P1 with 10 atoms in the primitive cell, and ended within 0.03 Å of the higher symmetry of space group R3."]}, "run_times": {"this_property": ["Our DFT code, r²SCAN+rVV10 single point with Bader charges (10 atoms, 168 k-points): 24 s on 16 vCPUs (Intel Xeon)."]}}